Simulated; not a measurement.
{"formula": "C2H13NO12Se2U", "space_group": "P-1", "property": "band gap", "method": {"name": "HSE06, without phonons or spin–orbit coupling, but for the values that name the coupling", "program": "dft", "known_error": ""}, "notes": ["The change that spin–orbit coupling makes to the gap is from HSE06 made self-consistent with it.", "HSE06's band edges weren't searched for again with the coupling, so its gap with that may really be narrower.", "Coordinates of k are in the reciprocal axes of the conventional cell."], "caution": "The crystal's structure or ground state is in some doubt; see the notes after the results.", "structure": {"cell": {"a": 7.077, "b": 7.424, "c": 12.287, "alpha": 82.22, "beta": 87.3, "gamma": 80.38}, "sites": [["N", "2i", 0.2088, 0.3755, 0.3887], ["H", "2i", 0.0978, 0.3327, 0.9438], ["H", "2i", 0.0857, 0.3187, 0.4033], ["H", "2i", 0.1564, 0.4556, 0.2221], ["H", "2i", 0.1786, 0.5041, 0.4145], ["H", "2i", 0.1932, 0.5142, 0.9633], ["H", "2i", 0.3125, 0.2439, 0.2534], ["H", "2i", 0.3348, 0.3111, 0.9581], ["H", "2i", 0.3136, 0.2997, 0.4396], ["H", "2i", 0.4094, 0.6278, 0.2679], ["H", "2i", 0.4984, 0.4806, 0.1688], ["H", "2i", 0.4337, 0.5814, 0.6937], ["H", "2i", 0.5116, 0.0397, 0.7914], ["H", "2i", 0.4583, 0.0889, 0.6664], ["U", "2i", 0.0686, 1.0259, 0.7462], ["C", "2i", 0.2763, 0.385, 0.2717], ["C", "2i", 0.4473, 0.484, 0.2536], ["O", "2i", 0.0406, 0.2698, 0.7212], ["O", "2i", 0.1913, -0.0259, 0.3614], ["O", "2i", 0.0942, 0.7822, 0.7736], ["O", "2i", 0.1495, 0.6775, 0.5133], ["O", "2i", 0.141, 0.6762, 0.0272], ["O", "2i", 0.2369, 0.9321, 0.1399], ["O", "2i", 0.1698, 0.0215, 0.9268], ["O", "2i", 0.213, 0.3938, 0.9288], ["O", "2i", 0.1977, 1.0047, 0.5707], ["O", "2i", 0.4179, 0.0298, 0.7382], ["O", "2i", 0.4905, 0.7978, 0.4693], ["O", "2i", 0.4842, 0.7868, -0.0146], ["Se", "2i", 0.2589, 0.8539, 0.482], ["Se", "2i", 0.2607, 0.8508, 0.0208]], "relaxed_in": "r²SCAN+rVV10", "starting_structure": "a measured one from the Crystallography Open Database"}, "values": {"band_gap_eV": 4.75, "gap_type": "direct", "valence_top_at": "Γ", "conduction_bottom_at": "Γ", "least_direct_gap_eV": 4.75, "band_gap_with_spin_orbit_eV": 4.49, "least_direct_gap_with_spin_orbit_eV": 4.49}, "ground_state": {"method": "r²SCAN+rVV10", "program": "dft", "energy_above_hull_meV_per_atom": 280, "band_gap_eV": 2.94, "band_gap_with_spin_orbit_eV": 2.56, "magnetic_order": "none"}, "notes_on_the_results": {"notes": ["The valence bands are as high at the zone-boundary point k = (0, 0, 0.5), to within 0.01 eV.", "A uranyl group also absorbs light from about 2.5 eV (Skrodzki et al., 2018, Sci. Rep. 8, 11629), by an excitation within the group, which a band gap leaves out.", "The remaining notes are on the crystal's structure and ground state.", "The crystal's relaxation moved far from the starting structure.", "Its volume ends 7% smaller and its cell's a ends 6% shorter than in the measured structure from which it began. The calculation leaves out thermal and zero-point expansion.", "The ground state's band edges weren't searched for again with spin–orbit coupling, so its gap with that may be too wide."]}, "run_times": {"this_property": ["HSE06 single point with band energies (62 atoms, 18 k-points, bands at 6 k-points): 7.4 min on 32 vCPUs (AMD EPYC).", "HSE06 single point with band energies (62 atoms, 8 k-points, bands at 2 k-points): 5.3 min on 16 vCPUs (AMD EPYC).", "HSE06+SOC single point with band energies (62 atoms, 8 k-points, bands at 2 k-points): 2.8 h on 8 vCPUs (AMD EPYC).", "Together these used 28 vCPU-hours."]}}